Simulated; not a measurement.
{"formula": "Ag2GeS3", "space_group": "Cmc2_1", "property": "relaxed structure and formation energy", "method": {"name": "r²SCAN", "program": "dft", "known_error": "On compounds other than oxides and halides in our tests, it missed measured formation enthalpies by 0.06 eV per atom and volumes by 1.6% on average. Its competing phases and elements may have used one too. Put on one zero, their energies agreed within 0.13 meV per atom in nine of ten, but about one magnetic run in fifty ended in another state."}, "notes": ["A learned potential took the relaxation's first steps, and DFT finished it. No distortion of lower symmetry was looked for, except any that an order of spins or orbitals brings, so the crystal may be unstable against one.", "The hull is built from a list of measured and predicted phases of these elements, in the same method. Most of those were relaxed by a learned potential and then loosely by DFT, which in a few left the potential's cell as it was.", "In our tests the cohesive energies of 22 transition metals missed by 0.4 eV per atom on average, and a compound carries its elements' errors in proportion.", "A label such as S1 counts that element's sites, in the structure's order.", "The formation energy is relative to fcc Ag, diamond Ge and orthorhombic S₈.", "r²SCAN puts Cu's and Ag's filled d levels too high, so such a compound's gap is typically 0.6 to 1.1 eV too narrow, and can close."], "structure": {"cell": {"a": 11.814, "b": 7.04, "c": 6.451}, "sites": [["Ag", "8b", 0.1549, 0.1475, 0], ["Ge", "4a", 0, 0.3407, 0.4713], ["S", "4a", 0, 0.3592, 0.8348], ["S", "8b", 0.1565, 0.1956, 0.3889]], "relaxed_in": "r²SCAN", "before_relaxation": {"source": "a calculated one from the Materials Project", "space_group": "Cmc2_1", "cell": {"a": 11.824, "b": 7.03, "c": 6.446}, "sites": [["Ag", "8b", 0.1554, 0.1498, 0], ["Ge", "4a", 0, 0.3392, 0.4721], ["S", "4a", 0, 0.3598, 0.8358], ["S", "8b", 0.1563, 0.1938, 0.3896]]}}, "values": {"formation_energy_eV_per_atom": -0.296, "energy_above_hull_meV_per_atom": 5, "cohesive_energy_eV_per_atom": 3.38, "band_gap_eV": 0.94, "gap_is_direct": false, "least_direct_gap_eV": 1.13, "density_g_per_cm3": 4.76, "volume_Å3_per_atom": 22.36, "magnetic_order": "none", "dimensions_of_bonding": 3, "is_polar": true, "nearest_neighbours_Å": {"Ge–S": 2.18, "Ag–S": 2.52}, "neighbours": {"Ag": "4 S (1 at 2.52, 1 at 2.53 and 2 at 2.59 Å) [AgS₄ tetrahedron, angles 102 to 116°]", "Ge": "4 S (2 at 2.18, 1 at 2.29 and 1 at 2.35 Å) [GeS₄ tetrahedron, angles 106 to 116°]", "S1": "2 Ge at 2.29 and 2.35 Å (116° apart) and 2 Ag at 2.59 Å", "S2": "1 Ge at 2.18 Å and 3 Ag (1 at 2.52, 1 at 2.53 and 1 at 2.59 Å)"}, "shortest_distances_of_other_pairs_Å": {"Ag–Ag": 3.66, "Ag–Ge": 3.8, "Ge–Ge": 3.93}, "lowest_mixture_of_other_formulas": [{"formula": "Ag10Ge3S11", "space_group": "P-1", "share_of_atoms": 0.8, "formation_energy_eV_per_atom": -0.268, "structure_is_by_analogy": true}, {"formula": "GeS2", "space_group": "P2_1/c", "share_of_atoms": 0.2, "formation_energy_eV_per_atom": -0.402, "structure_is_from": "the Materials Project"}], "energy_above_that_mixture_meV_per_atom": 0}, "measured": ["The measured optical gap is 2.04 eV, extrapolated as for an indirect gap, at an unstated temperature, by diffuse reflectance, on a polycrystalline sample, taken here to be of the form with space group Cmc2_1 (Skaggs et al., Chemistry of Materials, 2022).", "Measured: band gap 1.98 eV (optical absorption edge).", "Measured: density 4.82 g/cm³ (orthorhombic, experimental).", "Measured: density 4.828 g/cm³ (orthorhombic, calculated from lattice parameters, X-ray).", "Measured: formation enthalpy -198 kJ/mol (298 K, EMF).", "Measured: smallest direct gap 2.13 eV (powder, UV-vis diffuse reflectance).", "Measured: volume 22.06 Å³/atom (diffraction)."], "notes_on_the_results": {"notes": ["Through its 4 S, Ag shares corners with 7 Ag (Ag–S–Ag 90 to 110°) and 5 Ge. Through its 4 S, Ge shares corners with 10 Ag and 2 Ge (Ge–S–Ge 116°).", "The crystal lies 5 meV per atom above another structure of this formula, one from our own calculations in space group Cc. That structure has a formation energy of −0.301 eV per atom and 21.8 Å³ per atom, and is listed with 12 atoms in its primitive cell. On its own mesh of k-points, that structure's gap is 1.4 eV in r²SCAN.", "The relaxed crystal is itself among the listed phases, one from the Materials Project, and the Materials Project or the COD lists a sample in its space group.", "No moments survive from a start with parallel spins.", "The band gap is indirect, from a point near k = (1, 0.22, 0) to Γ. The least direct gap lies at Γ. Here k is in the reciprocal axes of the conventional cell."]}, "run_times": {"relaxation_and_ground_state": ["r²SCAN single point, 3 runs (12 atoms): from 17 s (160 k-points) to 37 s (36 k-points, spin-polarised) on 4 vCPUs (Intel Xeon), summing to 73 s.", "r²SCAN relaxation (12 atoms, 72 k-points, 6 steps): 10 s on 16 vCPUs (Intel Xeon).", "r²SCAN single point with band energies (12 atoms, 96 k-points, bands at 96 k-points): 14 s on 16 vCPUs (Intel Xeon).", "r²SCAN single point with band energies (12 atoms, 96 k-points, bands at 11 k-points): 37 s on 4 vCPUs (Intel Xeon).", "Together these used 14 vCPU-minutes."]}}